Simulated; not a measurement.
{"formula": "P4O7S", "space_group": "P-1", "property": "effective masses", "method": {"name": "r²SCAN+rVV10 without spin–orbit coupling or phonons, as the bare bands' conductivity masses, averaged over each edge's carriers at 300 K", "program": "The DFT code and BoltzTraP2 26.3.1", "known_error": "We have no test on crystals of molecules, whose masses depend strongly on the functional, and whose real carriers often hop as small polarons."}, "notes": ["A carrier's mass is the harmonic mean over directions.", "The distance to the next band is the least at one k-point, among the states within 0.1 eV of the edge.", "Coordinates of k are in the reciprocal axes of the conventional cell.", "The remaining notes are on the crystal's structure and ground state.", "In a crystal of molecules, the gap in r²SCAN+rVV10 was typically 35 to 45% narrower than by G₀W₀ in our tests."], "structure": {"cell": {"a": 6.654, "b": 7.1, "c": 7.942, "alpha": 92.94, "beta": 104.65, "gamma": 94.32}, "sites": [["P", "2i", 0.132, 0.2692, 0.2765], ["P", "2i", 0.2063, 0.0244, 0.8504], ["P", "2i", 0.2387, 0.7493, 0.5907], ["P", "2i", 0.2765, 0.6424, 0.9452], ["O", "2i", -0.0078, 0.7093, 0.5639], ["O", "2i", 0.034, 0.0455, 0.2027], ["O", "2i", 0.0219, 0.6189, 0.8708], ["O", "2i", 0.256, 0.2229, 0.9113], ["O", "2i", 0.2795, 0.9657, 0.6788], ["O", "2i", 0.3078, 0.8798, 0.9844], ["O", "2i", 0.337, 0.6325, 0.7531], ["S", "2i", 0.3409, 0.7116, 0.3925]], "relaxed_in": "r²SCAN+rVV10", "starting_structure": "a calculated one from the Materials Project"}, "values": {"electron_mass_mₑ": 1.8, "electron_masses_by_direction_mₑ": {"at 12° from c": 0.95, "at 11° from the normal to the bc plane": 2.2, "at 9° from b": 5.2}, "electron_density_of_states_mass_mₑ": 2.4, "effective_density_of_conduction_states_at_300_K_per_cm3": 9.1e+19, "conduction_bottom_at": "zone-boundary point k = (0, 0, 0.5)", "distance_to_the_next_conduction_band_eV": 0.15, "hole_mass_mₑ": 2.8, "hole_masses_by_direction_mₑ": {"at 8° from a": 1.5, "at 20° from [011]": 3.0, "at 22° from b": 13}, "hole_density_of_states_mass_mₑ": 4.6, "effective_density_of_valence_states_at_300_K_per_cm3": 2.5e+20, "valence_top_at": "zone-boundary point k = (0.5, 0, −0.5)", "distance_to_the_next_valence_band_eV": 0.0}, "ground_state": {"method": "r²SCAN+rVV10", "program": "dft", "energy_above_hull_meV_per_atom": 80, "magnetic_order": "none"}, "run_times": {"this_property": ["r²SCAN+rVV10 single point with band energies, 5 runs (24 atoms, 36 k-points): from 16 s (bands at 82 k-points) to 30 s (bands at 320 k-points) on 16 vCPUs (Intel Xeon), summing to 1.8 min.", "BoltzTraP2, band interpolation and Boltzmann transport (24 atoms, 7 bands, 608 irreducible k-points): 11 s on 4 vCPUs (Intel Xeon).", "Together these used 29 vCPU-minutes."]}}